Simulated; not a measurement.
{"material": "amorphous Sc₀.₈Ti₀.₂O₀.₉₇N₀.₄₂ on SiGe", "family": "amorphous insulators on silicon, germanium and other cubic channels", "design": {"channel": "SiGe", "host": "Sc", "guest": "Ti", "share": 0.2, "nitrogen": 0.3}, "what": "one cell of amorphous Sc₀.₈Ti₀.₂O₀.₉₇N₀.₄₂", "formula": "Sc37Ti9N19O45", "method": "Quenched from the melt with the learned potential PET-MAD, which also gave the vibrations, and relaxed with its cell in r²SCAN (our DFT code). The gap with vibrations is from one snapshot, so its difference from the gap at rest is noisy. A gap is at Γ. It passes over one filled level for every 20 anions, and up to as many empty ones that are spread over fewer than ten atoms. The optical permittivity is from r²SCAN in VASP.", "check_against_measurements": {"summary": "This method failed its check, against internal photoemission from one group on 12 channels and photoemission from seven groups on silicon. Between channels, a change in the insulator's conduction edge over the channel's valence edge was 0.68 eV off (root mean square), where 0.5 was allowed and predicting no change gives 0.70. A change of insulator was 0.69 eV off for electrons, against 0.64, and 0.87 for holes, against 0.92. Without silica, both were about twice as far off as predicting no change. Against internal photoemission, the conduction edges of insulators other than silica lay 0.5 eV too low on silicon, on average, and 0.5 eV too high on germanium. Barriers for holes were 0.7 eV too high on average, and Al₂O₃'s and HfO₂'s on silicon 0.9 to 2.3 eV too high. Nine of the alloy channels weren't compared, SiGe among them. The channel's gap, which the barrier for electrons subtracts, is unchecked, as are the density, the permittivity and the bonds.", "properties": {}}, "caveats": ["By our own rule, a cell is partly crystallised if its cations' strongest Bragg peak is over half a perfect crystal's. Glassy ones have 0.15 to 0.4 of it, and some lie between.", "The hybrid's gaps of these glasses can miss those of real films by about 2 eV either way. Silica's is 9.9 eV against a measured 8.9 (Afanas'ev and Stesmans, 2000)."], "quench_ps": 14.7, "partly_crystallised": false, "density_g_cm3": 3.68, "optical_permittivity_zz": 5.199, "gap_ev": {"r2scan": 2.736, "hse06": 3.695, "dielectric_dependent_pbe0": 3.97, "dielectric_dependent_pbe0_with_vibrations": 3.945}, "cations": {"Sc": {"anions_around": 5.784, "median_bond_angstrom": 2.135}, "Ti": {"anions_around": 5.111, "median_bond_angstrom": 1.93}}, "largest_force_left_ev_angstrom": 0.031, "structure_from_learned_potential": {"lattice_angstrom": [[11.136, 0.0, 0.0], [0.0, 11.136, 0.0], [0.0, 0.0, 11.136]], "sites_fractional": [["O", 0.8505, 0.2907, 0.1535], ["O", 0.1663, 0.9248, 0.2754], ["O", 0.1308, 0.5851, 0.597], ["Ti", 0.551, 0.6781, 0.6322], ["O", 0.6371, 0.8043, 0.0472], ["Sc", 0.8205, 0.0298, 0.8382], ["O", 0.077, 0.2557, 0.2749], ["N", 0.1517, 0.5272, 0.1894], ["O", 0.8672, 0.465, 0.8144], ["Sc", 0.2985, 0.8205, 0.3475], ["N", 0.3538, 0.6792, 0.6766], ["Sc", 0.1921, 0.9009, 0.0902], ["O", 0.4683, 0.8552, 0.2806], ["O", 0.3351, 0.0152, 0.4287], ["Sc", 0.6972, 0.2346, 0.0783], ["Ti", 0.1885, 0.382, 0.2699], ["Sc", 0.4617, 0.7866, 0.0804], ["Sc", 0.8023, 0.4111, 0.2997], ["Sc", 0.1731, 0.7601, 0.6539], ["Sc", 0.3009, 0.5357, 0.5329], ["Sc", 0.5319, 0.6234, 0.3746], ["O", 0.6202, 0.0149, 0.8695], ["O", 0.3406, 0.5188, 0.0218], ["Sc", 0.673, 0.2127, 0.528], ["O", 0.2154, 0.1775, 0.8873], ["N", 0.2641, 0.9195, 0.7036], ["O", 0.4995, 0.4608, 0.805], ["O", 0.7788, 0.2415, 0.3855], ["O", 0.029, 0.7949, 0.1281], ["O", 0.0216, 0.7134, 0.77], ["O", 0.2683, 0.2495, 0.3951], ["Sc", 0.1459, 0.0268, 0.7886], ["O", 0.5106, 0.1944, 0.6565], ["O", 0.3597, 0.4229, 0.2535], ["N", 0.7633, 0.2245, 0.9041], ["N", 0.6857, 0.4982, 0.003], ["Sc", 0.8854, 0.2816, 0.7688], ["Sc", 0.1796, 0.9904, 0.5363], ["Sc", 0.7046, 0.6372, 0.1459], ["Ti", 0.5369, 0.0429, 0.0106], ["Ti", 0.3928, 0.8274, 0.7633], ["O", 0.9843, 0.1222, 0.842], ["O", 0.62, 0.0491, 0.4568], ["N", 0.5053, 0.2016, 0.978], ["O", 0.5144, 0.281, 0.4453], ["Sc", 0.5175, 0.456, 0.0605], ["O", 0.9388, 0.4214, 0.4134], ["Sc", 0.6528, 0.9079, 0.5629], ["Ti", 0.0148, 0.5607, 0.465], ["O", 0.8169, 0.1619, 0.6433], ["N", 0.625, 0.7371, 0.4901], ["N", 0.1938, 0.1583, 0.627], ["O", 0.0319, 0.9284, 0.651], ["Sc", 0.7968, 0.7018, 0.4095], ["Sc", 0.7791, 0.9103, 0.1141], ["N", 0.8709, 0.5395, 0.1713], ["Sc", 0.2001, 0.3037, 0.745], ["Sc", 0.0628, 0.1896, 0.9984], ["Sc", 0.3627, 0.5777, 0.8414], ["O", 0.0167, 0.5928, 0.9911], ["N", 0.4333, 0.7413, 0.9044], ["O", 0.9053, 0.0095, 0.2111], ["Sc", 0.3229, 0.1736, 0.0446], ["Sc", 0.9863, 0.8762, 0.3076], ["O", 0.166, 0.4465, 0.4255], ["Sc", 0.0269, 0.5294, 0.7455], ["O", 0.8653, 0.8706, 0.4659], ["N", 0.8389, 0.8774, 0.9398], ["N", 0.5399, 0.845, 0.6906], ["Sc", 0.9931, 0.7803, 0.9419], ["Sc", 0.897, 0.783, 0.6539], ["O", 0.1941, 0.4869, 0.8253], ["O", 0.6709, 0.3511, 0.6857], ["Sc", 0.6586, 0.82, 0.8465], ["O", 0.0383, 0.3518, 0.6677], ["O", 0.6554, 0.0563, 0.1303], ["O", 0.5852, 0.34, 0.1928], ["Sc", 0.496, 0.0195, 0.3274], ["Sc", 0.6016, 0.2029, 0.8129], ["Ti", 0.0104, 0.6253, 0.1725], ["Sc", 0.3621, 0.1919, 0.5476], ["Sc", 0.9081, 0.0253, 0.562], ["Sc", 0.2114, 0.1077, 0.2907], ["N", 0.5029, 0.6122, 0.1714], ["N", 0.404, 0.1493, 0.2233], ["N", 0.894, 0.625, 0.5561], ["Ti", 0.4974, 0.3949, 0.6401], ["Sc", 0.0977, 0.2702, 0.4951], ["O", 0.0219, 0.35, 0.9458], ["N", 0.332, 0.3701, 0.6276], ["Sc", 0.8746, 0.4461, 0.0112], ["N", 0.0336, 0.0883, 0.4357], ["N", 0.4996, 0.53, 0.5393], ["O", 0.1227, 0.904, 0.9273], ["O", 0.2881, 0.7506, 0.1554], ["Sc", 0.1607, 0.4627, 0.0056], ["Ti", 0.4556, 0.2915, 0.2917], ["O", 0.3886, 0.9687, 0.0367], ["O", 0.3407, 0.6382, 0.3656], ["O", 0.9974, 0.6813, 0.3421], ["Sc", 0.9175, 0.1665, 0.2951], ["O", 0.172, 0.0818, 0.1079], ["O", 0.6776, 0.6591, 0.75], ["Sc", 0.6884, 0.492, 0.8143], ["Ti", 0.3321, 0.5914, 0.1926], ["O", 0.18, 0.8119, 0.4844], ["O", 0.7937, 0.78, 0.2372], ["O", 0.2146, 0.3098, 0.0924], ["O", 0.6961, 0.5613, 0.3259], ["N", 0.7798, 0.9176, 0.6946]]}, "structure_after_r2scan": {"lattice_angstrom": [[11.211, 0.033, -0.05], [0.033, 11.285, -0.003], [-0.05, -0.003, 10.985]], "sites_fractional": [["O", 0.8342, 0.2912, 0.1623], ["O", 0.1705, 0.9285, 0.2752], ["O", 0.136, 0.5837, 0.5855], ["Ti", 0.5398, 0.6745, 0.6397], ["O", 0.6218, 0.8426, 0.0262], ["Sc", 0.8497, 0.0042, 0.8143], ["O", 0.074, 0.2418, 0.2311], ["N", 0.1486, 0.5224, 0.1908], ["O", 0.8747, 0.4732, 0.8122], ["Sc", 0.3023, 0.8258, 0.3516], ["N", 0.3563, 0.6815, 0.6776], ["Sc", 0.1907, 0.8933, 0.0892], ["O", 0.4578, 0.8796, 0.2787], ["O", 0.33, 0.0234, 0.4389], ["Sc", 0.6828, 0.2389, 0.0733], ["Ti", 0.1871, 0.3748, 0.2619], ["Sc", 0.4575, 0.7976, 0.0839], ["Sc", 0.8091, 0.4061, 0.3097], ["Sc", 0.1842, 0.7519, 0.6451], ["Sc", 0.2993, 0.5235, 0.5223], ["Sc", 0.532, 0.6081, 0.3832], ["O", 0.6645, 0.0216, 0.8543], ["O", 0.336, 0.5226, 0.0275], ["Sc", 0.6637, 0.2154, 0.5293], ["O", 0.22, 0.1802, 0.8875], ["N", 0.251, 0.9156, 0.7046], ["O", 0.4939, 0.4621, 0.825], ["O", 0.788, 0.2289, 0.4012], ["O", 0.0328, 0.7906, 0.1302], ["O", 0.0359, 0.7195, 0.7588], ["O", 0.2544, 0.2489, 0.3896], ["Sc", 0.1406, 0.0337, 0.7982], ["O", 0.5059, 0.2062, 0.6567], ["O", 0.3536, 0.4306, 0.2716], ["N", 0.7526, 0.29, 0.907], ["N", 0.6889, 0.5227, 0.0012], ["Sc", 0.9029, 0.2804, 0.7961], ["Sc", 0.1662, 0.0004, 0.5427], ["Sc", 0.7072, 0.6263, 0.1569], ["Ti", 0.5668, 0.0244, 0.9926], ["Ti", 0.3835, 0.8302, 0.7742], ["O", 0.9819, 0.1267, 0.8731], ["O", 0.6333, 0.0434, 0.4723], ["N", 0.5228, 0.1805, 0.9606], ["O", 0.5117, 0.2413, 0.4194], ["Sc", 0.519, 0.4747, 0.0404], ["O", 0.9455, 0.4096, 0.4206], ["Sc", 0.6422, 0.8979, 0.5743], ["Ti", 0.0162, 0.5581, 0.4579], ["O", 0.8005, 0.1508, 0.6743], ["N", 0.6155, 0.7326, 0.4931], ["N", 0.1928, 0.1629, 0.6316], ["O", 0.0036, 0.9737, 0.6663], ["Sc", 0.7923, 0.7031, 0.4124], ["Sc", 0.7869, 0.9073, 0.1119], ["N", 0.8742, 0.5308, 0.1788], ["Sc", 0.2006, 0.3067, 0.7502], ["Sc", 0.0842, 0.1998, 0.0258], ["Sc", 0.3484, 0.5807, 0.8434], ["O", 0.0166, 0.5925, 0.9931], ["N", 0.3843, 0.7429, 0.9192], ["O", 0.9122, 0.9997, 0.2149], ["Sc", 0.3462, 0.1541, 0.029], ["Sc", 0.0013, 0.8689, 0.3127], ["O", 0.1609, 0.441, 0.421], ["Sc", 0.0214, 0.535, 0.7328], ["O", 0.8767, 0.8712, 0.4586], ["N", 0.8465, 0.8631, 0.9382], ["N", 0.5371, 0.8411, 0.711], ["Sc", 0.0008, 0.7726, 0.9382], ["Sc", 0.9231, 0.7973, 0.6305], ["O", 0.1874, 0.4913, 0.8235], ["O", 0.6621, 0.3556, 0.6702], ["Sc", 0.6816, 0.8084, 0.8406], ["O", 0.0372, 0.3515, 0.6725], ["O", 0.6766, 0.0609, 0.1176], ["O", 0.5653, 0.3465, 0.1694], ["Sc", 0.4913, 0.0364, 0.3452], ["Sc", 0.6296, 0.1959, 0.801], ["Ti", 0.0105, 0.6201, 0.1693], ["Sc", 0.3548, 0.1967, 0.5475], ["Sc", 0.886, 0.0433, 0.5402], ["Sc", 0.2143, 0.1066, 0.283], ["N", 0.5029, 0.6171, 0.1736], ["N", 0.4003, 0.148, 0.2179], ["N", 0.9007, 0.6237, 0.5552], ["Ti", 0.4906, 0.3958, 0.6625], ["Sc", 0.09, 0.2757, 0.5012], ["O", 0.0202, 0.3488, 0.9538], ["N", 0.3274, 0.3694, 0.6286], ["Sc", 0.866, 0.4403, 0.0147], ["N", 0.0267, 0.102, 0.4371], ["N", 0.4966, 0.5211, 0.5479], ["O", 0.1184, 0.9039, 0.927], ["O", 0.2889, 0.7523, 0.1673], ["Sc", 0.1585, 0.4633, 0.0051], ["Ti", 0.4477, 0.2908, 0.2761], ["O", 0.407, 0.9729, 0.0211], ["O", 0.3437, 0.6453, 0.3743], ["O", 0.9954, 0.679, 0.3399], ["Sc", 0.916, 0.1625, 0.2839], ["O", 0.192, 0.0718, 0.0998], ["O", 0.6585, 0.6439, 0.7543], ["Sc", 0.6966, 0.4777, 0.8143], ["Ti", 0.3347, 0.5925, 0.195], ["O", 0.151, 0.8254, 0.4827], ["O", 0.7822, 0.7728, 0.2331], ["O", 0.2316, 0.3113, 0.0874], ["O", 0.6992, 0.5533, 0.3355], ["N", 0.781, 0.8821, 0.69]]}, "run_times": ["r²SCAN and HSE06 on the channel's crystal in our DFT code (8 atoms): 40 s on 16 vCPUs (AMD EPYC).", "melt, quench and vibrations of the glass with PET-MAD, 6 runs (110 atoms): 1,039 to 2,743 s each on 4 vCPUs (AMD EPYC, Intel Xeon).", "r²SCAN relaxation of the glass in our DFT code, 6 runs (110 atoms): 439 to 828 s each on 16 vCPUs (Intel Xeon).", "levels of the glass in our DFT code, once with HSE06 and twice with dielectric-dependent PBE0, 6 runs (110 atoms): 447 to 686 s each on 16 vCPUs (AMD EPYC, Intel Xeon).", "melt and quench of the insulator on the channel with PET-MAD, 10 runs (231 atoms): 838 to 1,572 s each on 16 vCPUs (AMD EPYC, Intel Xeon).", "r²SCAN relaxation of the stack in our DFT code, 10 runs (231 atoms): 245 to 659 s each on 16 vCPUs (AMD EPYC, Intel Xeon)."]}